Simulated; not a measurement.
{"formula": "Y8CTe3S3", "space_group": "R-3m", "property": "orbital make-up of the electronic states", "method": {"name": "r²SCAN+rVV10, with Löwdin's projections of the states", "program": "our DFT code", "known_error": "In our tests on 61 crystals, our DFT code and VASP agreed within 0.05 eV on a centre and 1 point on a share nine times in ten, but another choice of orbitals often changes a share by 10 to 60% of itself, and typically moves a centre by 0.1 eV, or by 0.3 for an early metal's d and 0.7 for a metal's p."}, "notes": ["Our DFT code projects the states on free atoms' orbitals, made orthogonal by Löwdin's method, and our own script averages over energy, so counts and shares are approximate.", "A shell's centre is the mean energy of the middle 80% of its filled states, over all its element's atoms, and its marks are the means around their 10% and 90% points. Its count includes its share of the bonds, so a formally empty shell has one too.", "Energies are from the Fermi level, and states are counted down to −17 eV. A shell may have gaps between its marks, so its centre is a mean and needn't be a level. Weight in a distant band can pull a mark far out, and the centre too.", "Densities of states are of both spins, and are converged to about 5%, except beside narrow peaks and in dips. Those at the Fermi level are averaged over about 0.1 eV, so beside a steep edge they take in its tail.", "The rest of the states lies in shells that aren't named, such as most elements' outer s, or in no orbital, as between the atoms. Most metals' empty p shells aren't projected on, so their neighbours' counts and shares take in part of that weight.", "The d shell of Y is wide enough to take in part of the neighbours' states, so its weight in the filled states and at the Fermi level can be too high.", "These states are calculated without spin–orbit coupling, which would split Te 5p."], "structure": {"cell": {"a": 7.952, "c": 20.891}, "sites": [["Y", "6c", 0, 0, 0.2662], ["Y", "18h", 0.1533, 0.8467, 0.0654], ["C", "3a", 0, 0, 0], ["Te", "9d", 0.5, 0, 0.5], ["S", "9e", 0.5, 0, 0]], "relaxed_in": "r²SCAN+rVV10", "starting_structure": "a calculated one from the Alexandria database"}, "values": {"filled_shells": {"Y 4d": {"electrons_per_atom": 2.2, "centre_eV": null, "lower_mark_eV": null, "upper_mark_eV": -0.3}, "C 2p": {"electrons_per_atom": 3.3, "centre_eV": -2.56, "lower_mark_eV": -2.8, "upper_mark_eV": -2.4}, "Te 5s": {"electrons_per_atom": 1.6, "centre_eV": -12.45, "lower_mark_eV": -12.8, "upper_mark_eV": -12.0}, "Te 5p": {"electrons_per_atom": 4.5, "centre_eV": -4.04, "lower_mark_eV": -5.4, "upper_mark_eV": -2.7}, "S 3p": {"electrons_per_atom": 4.6, "centre_eV": -5.46, "lower_mark_eV": -6.2, "upper_mark_eV": -4.4}}, "states_at_the_fermi_level_per_eV_per_atom": 0.48, "mean_states_per_eV_per_atom_in_ranges_from_the_fermi_level": {"−1.5 to 0 eV": 0.36, "−0.3 to 0 eV": 0.5, "0 to 0.3 eV": 0.35, "0 to 1.5 eV": 0.5}, "shares_at_the_fermi_level_percent": {"Y 4d": 82, "Te 5p": 3, "S 3p": 2, "C 2p": 1, "the rest": 11}, "states_at_the_fermi_level_per_eV_per_atom_of_its_element": {"Y 4d": 0.74, "C 2p": 0.043, "Te 5s": 0.007, "Te 5p": 0.07, "S 3p": 0.057}}, "ground_state": {"method": "r²SCAN+rVV10", "program": "our DFT code", "energy_above_hull_meV_per_atom": 77, "magnetic_order": "none"}, "notes_on_the_results": {"notes": ["Part of Y 4d lies far down, among the s bands, which pull its lower mark down to −9.3 eV, and can pull its centre too, which comes out at −3.05 eV, so neither is given as a value.", "Within 1.5 eV of the Fermi level the density of states, per eV and atom and averaged over about 0.1 eV, is highest (0.83) at the upper end of that range. Within 1.5 eV of the Fermi level it is lowest (0.017) at the lower end of that range."]}, "run_times": {"this_property": ["Our DFT code, r²SCAN+rVV10 single point with density of states (15 atoms, 6×6×6 k-mesh, 10×10×10 k-mesh for the density of states): 64 s on 16 vCPUs (Intel Xeon)."]}}